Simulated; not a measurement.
{"formula": "Mg3Au5", "space_group": "Cmmm", "property": "orbital make-up of the electronic states", "method": {"name": "r²SCAN, with Löwdin's projections of the states", "program": "our DFT code", "known_error": "In our tests on 61 crystals, our DFT code and VASP agreed within 0.05 eV on a centre and 1 point on a share nine times in ten, but another choice of orbitals often changes a share by 10 to 60% of itself, and typically moves a centre by 0.1 eV, or by 0.3 for an early metal's d and 0.7 for a metal's p."}, "notes": ["Our DFT code projects the states on free atoms' orbitals, made orthogonal by Löwdin's method, and our own script averages over energy, so counts and shares are approximate.", "A shell's centre is the mean energy of the middle 80% of its filled states, over all its element's atoms, and its marks are the means around their 10% and 90% points. Its count includes its share of the bonds, so a formally empty shell has one too.", "Energies are from the Fermi level, and states are counted down to −12 eV. A shell may have gaps between its marks, so its centre is a mean and needn't be a level. Weight in a distant band can pull a mark far out, and the centre too.", "Densities of states are of both spins, and are converged to about 5%, except beside narrow peaks and in dips. Those at the Fermi level are averaged over about 0.1 eV, so beside a steep edge they take in its tail.", "These states are calculated without spin–orbit coupling, which would split Au 5d."], "caution": "Some of these results are doubtful; see the notes after them.", "values": {"filled_shells": {"Au 5d": {"electrons_per_atom": 9.8, "centre_eV": -4.92, "lower_mark_eV": -6.4, "upper_mark_eV": -3.4}}, "states_at_the_fermi_level_per_eV_per_atom": 0.25, "mean_states_per_eV_per_atom_in_ranges_from_the_fermi_level": {"−1.5 to 0 eV": 0.27, "−0.3 to 0 eV": 0.28, "0 to 0.3 eV": 0.24, "0 to 1.5 eV": 0.26}, "shares_at_the_fermi_level_percent": {"Au 5d": 14, "the rest": 86}, "states_at_the_fermi_level_per_eV_per_atom_of_its_element": {"Au 5d": 0.055}}, "structure": {"cell": {"a": 7.491, "b": 8.447, "c": 4.401}, "sites": [["Mg", "2a", 0, 0, 0], ["Mg", "4j", 0, 0.283, 0.5], ["Au", "2b", 0.5, 0, 0], ["Au", "4e", 0.25, 0.25, 0], ["Au", "4h", 0.2092, 0, 0.5]], "relaxed_in": "r²SCAN", "starting_structure": "a calculated one, made by putting other elements into a structure from the Materials Project or the Crystallography Open Database and relaxing it with the learned potential PET-OMat"}, "ground_state": {"method": "r²SCAN", "program": "our DFT code", "energy_above_hull_meV_per_atom": 13, "magnetic_order": "none"}, "notes_on_the_results": {"notes": ["Within 1.5 eV of the Fermi level the density of states, per eV and atom and averaged over about 0.1 eV, is highest (0.30) at −0.45 eV. Within 1.5 eV of the Fermi level it is lowest (0.24) at +0.10 eV.", "The rest of the states lies in shells that aren't named, such as most elements' outer s, or in no orbital, as between the atoms. At the Fermi level it is so large that the named shells are a poor description. Most metals' empty p shells aren't projected on, so their neighbours' counts and shares take in part of that weight.", "The remaining notes are on the crystal's structure and ground state.", "Another structure of this formula, one built by analogy with a form of Mg₃Ag₅, in space group P4/mmm, lies 11 meV per atom below the crystal."]}, "run_times": {"this_property": ["Our DFT code, r²SCAN single point with density of states (8 atoms, 392 k-points, 2,160-point k-mesh for the density of states): 13 s on 16 vCPUs (AMD EPYC)."]}}